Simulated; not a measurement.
{"formula": "AgNi2Te3", "space_group": "P-3m1", "property": "band gap", "method": {"name": "HSE06, without phonons or spin–orbit coupling, but for the values that name the coupling", "program": "dft", "known_error": "In our tests HSE06 closed several narrow gaps, of up to 0.3 eV, and an optical one of 0.75 eV. A zero can also be false where the real crystal has a lower symmetry."}, "notes": ["The calculation keeps the crystal's symmetry, so it could miss a gap that needs orbitals or charges to order, or atoms to pair.", "The remaining notes are on the crystal's structure and ground state.", "r²SCAN puts Cu's and Ag's filled d levels too high, so such a compound's gap is typically 0.6 to 1.1 eV too narrow, and can close."], "structure": {"cell": {"a": 7.632, "c": 5.266}, "sites": [["Ag", "2d", "1/3", "2/3", 0.3107], ["Ni", "1a", 0, 0, 0], ["Ni", "3e", 0.5, 0, 0], ["Te", "6i", 0.1748, 0.8252, 0.7674]], "relaxed_in": "r²SCAN", "starting_structure": "a calculated one from the Alexandria database"}, "values": {"band_gap_eV": 0.0, "band_gap_with_spin_orbit_eV": 0.0}, "ground_state": {"method": "r²SCAN", "program": "dft", "energy_above_hull_meV_per_atom": 71, "band_gap_eV": 0.0, "band_gap_with_spin_orbit_eV": 0.0, "magnetic_order": "none"}, "notes_on_the_results": {"notes": ["The valence and conduction bands overlap, by at least 0.46 eV.", "When HSE06 is made self-consistent with spin–orbit coupling, any gap is still under 0.05 eV."]}, "run_times": {"this_property": ["HSE06 single point with band energies (12 atoms, 60 k-points, bands at 7 k-points): 27 s on 16 vCPUs (AMD EPYC).", "HSE06 single point (12 atoms, 60 k-points): 41 s on 16 vCPUs (Intel Xeon).", "HSE06+SOC single point with band energies (12 atoms, 60 k-points, bands at 2 k-points): 9.6 min on 16 vCPUs (Intel Xeon).", "Together these used 2.9 vCPU-hours."]}}